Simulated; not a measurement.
{"formula": "C8H12O5", "space_group": "P-1", "property": "orbital make-up of the electronic states", "method": {"name": "r²SCAN+rVV10, with Löwdin's projections of the states", "program": "our DFT code", "known_error": "In our tests on 61 crystals, our DFT code and VASP agreed within 0.05 eV on a centre and 1 point on a share nine times in ten, but another choice of orbitals often changes a share by 10 to 60% of itself, and typically moves a centre by 0.1 eV, or by 0.3 for an early metal's d and 0.7 for a metal's p."}, "notes": ["Our DFT code projects the states on free atoms' orbitals, made orthogonal by Löwdin's method, and our own script averages over energy, so counts and shares are approximate.", "A shell's centre is the mean energy of the middle 80% of its filled states, over all its element's atoms, and its marks are the means around their 10% and 90% points. Its count includes its share of the bonds, so a formally empty shell has one too.", "Energies are from the valence-band top, and states are counted down to −12 eV. A shell may have gaps between its marks, so its centre is a mean and needn't be a level. Weight in a distant band can pull a mark far out, and the centre too.", "The shares of the highest filled and the lowest empty state are means over any states that are degenerate with them. Those within 0.3 eV can differ, since a flatter band nearby can outweigh that state.", "The rest of the states lies in shells that aren't named, such as most elements' outer s, or in no orbital, as between the atoms.", "The remaining notes are on the crystal's structure and ground state.", "In a crystal of molecules, the gap in r²SCAN+rVV10 was typically 35 to 45% narrower than by G₀W₀ in our tests."], "caution": "Some of these results are doubtful; see the notes after them.", "structure": {"cell": {"a": 5.763, "b": 5.849, "c": 14.39, "alpha": 91.41, "beta": 98.76, "gamma": 118.45}, "sites": [["C", "2i", 0.0158, 0.0394, 0.1603], ["C", "2i", 0.0904, 0.8555, 0.1616], ["C", "2i", 0.1522, 0.2813, 0.229], ["C", "2i", 0.2047, 0.9791, 0.9126], ["C", "2i", 0.2056, 0.437, 0.6257], ["C", "2i", 0.3395, 0.1078, 0.5741], ["C", "2i", 0.4033, 0.4902, 0.1985], ["C", "2i", 0.4154, 0.3485, 0.6393], ["H", "2i", 0.0147, 0.3171, 0.8896], ["H", "2i", 0.0145, 0.3569, 0.2364], ["H", "2i", 0.0188, 0.2843, 0.6424], ["H", "2i", 0.1704, 0.4711, 0.552], ["H", "2i", 0.1518, 0.9492, 0.588], ["H", "2i", 0.2541, 0.8722, 0.2149], ["H", "2i", 0.2701, 0.6182, 0.6699], ["H", "2i", 0.312, 0.1461, 0.5007], ["H", "2i", 0.351, 0.5544, 0.1318], ["H", "2i", 0.4763, 0.1862, 0.018], ["H", "2i", 0.4654, 0.592, 0.812], ["H", "2i", 0.496, 0.0521, 0.588], ["O", "2i", 0.233, 0.2182, 0.3195], ["O", "2i", 0.2697, 0.8058, 0.9147], ["O", "2i", 0.3242, 0.1897, 0.9741], ["O", "2i", 0.3355, 0.4585, 0.3829], ["O", "2i", 0.4641, 0.2869, 0.7332]], "relaxed_in": "r²SCAN+rVV10", "starting_structure": "a measured one from the Crystallography Open Database"}, "values": {"filled_shells": {"C 2p": {"electrons_per_atom": 2.7, "centre_eV": -4.69, "lower_mark_eV": -8.5, "upper_mark_eV": -1.6}, "H 1s": {"electrons_per_atom": 0.7, "centre_eV": -5.0, "lower_mark_eV": -10.2, "upper_mark_eV": -2.4}, "O 2p": {"electrons_per_atom": 4.4, "centre_eV": -3.89, "lower_mark_eV": -8.4, "upper_mark_eV": -0.6}}, "shares_within_0.3_eV_of_the_valence_band_top_percent": {"O 2p": 68, "C 2p": 23, "H 1s": 6, "the rest": 3}, "shares_within_0.3_eV_of_the_conduction_band_bottom_percent": {"C 2p": 74, "O 2p": 20, "H 1s": 1, "the rest": 5}, "shares_of_the_highest_filled_state_percent": {"O 2p": 62, "C 2p": 30, "H 1s": 5, "the rest": 2}, "shares_of_the_lowest_empty_state_percent": {"C 2p": 73, "O 2p": 18, "H 1s": 2, "the rest": 7}}, "ground_state": {"method": "r²SCAN+rVV10", "program": "our DFT code", "energy_above_hull_meV_per_atom": 312, "magnetic_order": "none"}, "notes_on_the_results": {"notes": ["What a shell has below the lowest energy that is counted, as in the 2s bands of N, O and F, is left out, so its count can be short. That limit may run through a band here, so the marks and centres of H 1s may depend on it.", "The remaining notes are on the crystal's structure and ground state.", "Its volume ends 6% smaller than in the measured structure from which it began. The calculation leaves out thermal and zero-point expansion."]}, "run_times": {"this_property": ["Our DFT code, r²SCAN+rVV10 single point with density of states (50 atoms, 75 k-points, 484-point k-mesh for the density of states): 1.7 min on 16 vCPUs (AMD EPYC)."]}}